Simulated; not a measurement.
{"formula": "Ca2Ti2O5Br2", "space_group": "I4/mmm", "property": "refractive index and optical absorption", "method": {"name": "r²SCAN+rVV10 by independent particles, moved to HSE06's gap, without excitons, local fields, phonons or spin–orbit coupling", "program": "dft", "known_error": "In our tests on 54 crystals with direct gaps over 1.2 eV, it missed the refractive index measured below the gap by 3% on average, while Abbe numbers were about a quarter too high, and absorption near the edge was often only half the measured."}, "notes": ["Local fields would lower the index and the absorption most for light polarised perpendicular to its layers. In our tests on four layered semiconductors, that index less the one within the layers was 0.2 to 0.6 too high, so a large birefringence may be half the real one, and a small one many times too small or of the wrong sign.", "The onsets share the error of HSE06's gap. In our tests on 25 oxides of early transition metals to which it gave 2 to 4 eV, HSE06 missed the measured gap, mostly an edge of absorption, by 0.4 eV on average, and was usually too wide.", "The remaining notes are on the crystal's structure and ground state.", "The gap in r²SCAN+rVV10 is typically 20 to 30% too narrow, by our tests."], "values": {"refractive_index_at_long_wavelengths": 2.02, "electronic_permittivity": 4.1, "refractive_index_at_589_nm": 2.09, "refractive_index_at_589_nm_by_polarisation": {"across c": 2.1, "along c": 2.05}, "birefringence_at_long_wavelengths": 0.041, "birefringence_at_589_nm": 0.052, "abbe_number": 22, "onset_of_direct_absorption_at_1_per_μm_eV": 3.97, "onset_above_band_gap_eV": 0.28, "onset_of_direct_absorption_at_10_per_μm_eV": 4.49, "direct_absorption_at_589_nm_per_μm": 0, "efficiency_of_an_ideal_solar_cell_0.5_μm_thick_by_direct_absorption_percent": 0.2}, "structure": {"cell": {"a": 3.739, "c": 26.306}, "sites": [["Ca", "4e", 0, 0, 0.358], ["Ti", "4e", 0, 0, 0.0681], ["O", "2a", 0, 0, 0], ["O", "8g", 0, 0.5, 0.0883], ["Br", "4e", 0, 0, 0.1958]], "relaxed_in": "r²SCAN+rVV10", "starting_structure": "a calculated one from the Alexandria database"}, "ground_state": {"method": "r²SCAN+rVV10", "program": "dft", "energy_above_hull_meV_per_atom": 18, "magnetic_order": "none"}, "notes_on_the_results": {"notes": ["Every transition is moved up by 0.95 eV, which makes the least direct gap 3.75 eV, as in HSE06. The band gap in HSE06 is 3.70 eV, and without phonons nothing is absorbed between the two.", "The transition across r²SCAN+rVV10's least direct gap, at Γ, is weak: its Kane energy 2|p|²/m is 0.20 eV, as a mean over polarisations (0.30 across c and 0.00 along c). Several states lie at each end, and the Kane energy is summed over those at one end. The first transition at that point whose mean Kane energy is 1 eV or more lies 0.58 eV higher.", "Some polarisation reaches 1 per μm at 3.80 eV, and at 4.49 eV all of them do, a spread of 0.69 eV. By axis, it is first reached at 3.80 eV across c and 4.49 eV along c. In between, the strongest absorption falls back to 0.96 per μm, at 3.93 eV.", "Up to 11 eV, the mean ε₂, smoothed by 0.1 eV, has peaks of 5.4 at 5.5 eV and 5.8 at 8.5 eV."]}, "run_times": {"this_property": ["HSE06 single point with band energies (11 atoms, 49 k-points, bands at 6 k-points): 11 s on 16 vCPUs (Intel Xeon).", "r²SCAN+rVV10 single point with independent-particle optics (11 atoms, 128 k-points, 64-point k-mesh for the optics, 102 bands, k·p interpolation between the k-points): 37 s on 4 vCPUs (AMD EPYC).", "r²SCAN+rVV10 single point with independent-particle optics (11 atoms, 128 k-points, 1 k-point for the optics, 39 empty bands): 14 s on 4 vCPUs (AMD EPYC).", "Together these used 6.3 vCPU-minutes."]}}